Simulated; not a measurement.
{"formula": "Na3PaS4", "space_group": "Cmmm", "property": "electric field gradients and quadrupole couplings", "method": {"name": "r²SCAN", "program": "dft", "known_error": "In our tests on 74 crystals, 83 quadrupole couplings of various elements lay typically 10% from the measured ones, and within 25% four times in five, though small ones can be far off."}, "notes": ["The gradients are for atoms at rest. Vzz is the tensor's principal value of largest size. A coupling is the size of eQVzz/h, for the isotope's tabulated quadrupole moment Q (Stone, IAEA, INDC(NDS)-0833, 2021). A site's number counts its element's sites in the structure's order. The gradients are calculated with harder PAW data than usual, which can change the gradients at elements other than Pa by about a tenth.", "Spin–orbit coupling is left out, which can move the gradients at and beside Pa. In our tests it moved some heavy elements' by next to nothing, and Bi's in Bi₂Se₃ by over half.", "The remaining notes are on the crystal's structure and ground state.", "Few compounds of Pa have been made, so a missing competing phase is likelier than usual.", "The gap in r²SCAN is typically 20 to 30% too narrow, by our tests.", "With spin–orbit coupling a gap in r²SCAN is usually too narrow, so it needn't be nearer the real one than the gap without."], "caution": "Some of these results are doubtful; see the notes after them.", "structure": {"cell": {"a": 8.052, "b": 11.171, "c": 4.074}, "sites": [["Na", "2a", 0, 0, 0], ["Na", "4f", 0.25, 0.25, 0.5], ["Pa", "2b", 0.5, 0, 0], ["S", "4h", 0.2743, 0, 0.5], ["S", "4i", 0, 0.2714, 0]], "relaxed_in": "r²SCAN", "starting_structure": "a calculated one from the Open Quantum Materials Database"}, "values": {"sites": {"Na1": {"Vzz_1e21_V_per_m2": 0.184, "asymmetry": 0.91, "isotope": "23Na", "quadrupole_coupling_size_MHz": 0.462, "highest_NQR_line_MHz": 0.261}, "Na2": {"Vzz_1e21_V_per_m2": -0.35, "asymmetry": 0.83, "isotope": "23Na", "quadrupole_coupling_size_MHz": 0.87, "highest_NQR_line_MHz": 0.482}, "Pa": {"Vzz_1e21_V_per_m2": 25.0, "asymmetry": 0.94, "Vzz_axis": "along a"}, "S1": {"Vzz_1e21_V_per_m2": -3.22, "asymmetry": 0.07, "isotope": "33S", "quadrupole_coupling_size_MHz": 5.4, "highest_NQR_line_MHz": 2.7}, "S2": {"Vzz_1e21_V_per_m2": 0.71, "asymmetry": 0.33, "isotope": "33S", "quadrupole_coupling_size_MHz": 1.19, "highest_NQR_line_MHz": 0.606}}}, "ground_state": {"method": "r²SCAN", "program": "dft", "energy_above_hull_meV_per_atom": 29, "magnetic_order": "none"}, "notes_on_the_results": {"notes": ["Where the asymmetry is near 1, Vzz's sign and axis say little.", "The remaining notes are on the crystal's structure and ground state.", "The crystal lies 29 meV per atom above another structure of this formula, one built by analogy with a form of Li₃PaS₄, in space group P2/c."]}, "run_times": {"this_property": ["r²SCAN single point with electric field gradients (8 atoms, 224 k-points, 800 eV cutoff): 55 s on 4 vCPUs (Intel Xeon)."]}}